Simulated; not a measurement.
{"formula": "VSi2", "space_group": "P6_422", "property": "Bader charges", "method": {"name": "r²SCAN, with Bader's analysis of the density", "program": "our DFT code", "known_error": "In our tests on over 100 crystals, our DFT code's and VASP's mean charges of an element differed by 0.01 e in the median, and by about 0.3 e at most, in perchlorates, where our DFT code's match a calculation with all the electrons."}, "notes": ["A Bader charge is not an oxidation state: in a salt it's usually smaller, and in an alloy it also counts how the atoms share the space.", "Our own script averages the atoms' charges, and gives any maximum of the density on a bond between two like atoms of a non-metal or metalloid to those atoms.", "Electrons between the atoms, as in an electride, count as an atom's unless the density has a maximum there."], "caution": "The crystal's structure or ground state is in some doubt; see the notes after the results.", "structure": {"cell": {"a": 4.53, "c": 6.325}, "sites": [["V", "3c", 0.5, 0, 0], ["Si", "6i", 0.1626, 0.3252, 0]], "relaxed_in": "r²SCAN", "starting_structure": "a measured one from the Crystallography Open Database"}, "values": {"mean_charges_e": {"V": 0.89, "Si": -0.44}, "mean_basin_volumes_Å3": {"V": 9.6, "Si": 13.9}}, "ground_state": {"method": "r²SCAN", "program": "our DFT code", "energy_above_hull_meV_per_atom": 0, "magnetic_order": "ferromagnetic", "kind_of_order_is_decided_in_this_method": false}, "notes_on_the_results": {"notes": ["The remaining notes are on the crystal's structure and ground state.", "The magnetic order is undecided, since the lowest states are too close to rank with confidence. DFT often gives a metal weak moments that the real one lacks, so this one's may not be real."]}, "run_times": {"this_property": ["Our DFT code, r²SCAN single point with Bader charges (9 atoms, 968 k-points, spin-polarised): 1.7 min on 4 vCPUs (Intel Xeon)."]}}